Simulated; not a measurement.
{"formula": "Pd(AsF6)2", "space_group": "P-1", "property": "surface energy and band edges", "of": {"face": "(0 0 1)", "termination": "F, with F at 0.65 Å, F at 1.28 Å and As at 1.39 Å beneath it as cut"}, "method": {"name": "r²SCAN+rVV10 on a slab, with HSE06 for the band edges that are marked so", "program": "dft", "known_error": "Magnets with a gap are untested, and on ten faces of other crystals ionisation energies were on average 0.8 eV too low in r²SCAN and 0.4 eV off in HSE06, and up to 1.7 and 1.1 too low."}, "notes": ["The slab was started in the crystal's magnetic order, and no other was tried at the face.", "Layers, chains or molecules can stay where the learned potential left them, with forces under the limit, so the outer atoms' moves are unsure.", "The moments are sizes, for each element's outermost atoms, however deep those lie. Each is within a sphere whose radius is about 0.4 of its atom's shortest bond, so a change in that bond at the face changes the value by that alone.", "The cut breaks no bond between nearest neighbours.", "The slab's atoms weren't shaken in DFT, so any distortion that orders the orbitals at the face may have been missed. In our tests with a U on six faces whose ions have a choice of orbitals, shaking lowered two surface energies, by 12 and 23%.", "The slab is bare and stoichiometric. A learned potential (PET-OMat) chose its cut and starting positions, from which r²SCAN+rVV10 relaxed it, with its middle held. A reconstruction may have been missed.", "The remaining notes are on the crystal's structure and ground state.", "Without a U, the gap in r²SCAN+rVV10 of a compound with moments on an open d shell can be several times too narrow.", "r²SCAN+rVV10 can choose the wrong magnetic order, or give one to a crystal that really has none."], "structure": {"cell": {"a": 4.863, "b": 5.332, "c": 8.384, "alpha": 105.23, "beta": 90.36, "gamma": 117.65}, "sites": [["Pd", "1a", 0, 0, 0], ["As", "2i", 0.2461, 0.487, 0.7352], ["F", "2i", -0.0205, 0.2812, 0.8583], ["F", "2i", 0.0201, 0.732, 0.4386], ["F", "2i", 0.0623, 0.716, 0.7803], ["F", "2i", 0.4203, 0.2711, 0.721], ["F", "2i", 0.4872, 0.2767, 0.357], ["F", "2i", 0.5082, 0.2775, 0.0643]], "relaxed_in": "r²SCAN+rVV10", "starting_structure": "a calculated one from the Materials Cloud three-dimensional crystals database, as copied in the data set Massive Atomic Diversity", "slab": {"atoms": 90, "thickness_A": 24.0, "surface_cell": {"a": 4.86, "b": 9.45, "gamma": 90.5}}}, "values": {"surface_energy_J_per_m2": 0.12, "cleavage_energy_meV_per_A2": 15.5, "ionisation_energy_eV": 9.98, "electron_affinity_eV": 7.51, "ionisation_energy_hse06_eV": 11.24, "electron_affinity_hse06_eV": 6.96, "gap_at_face_eV": 2.47, "tensile_surface_stress_averaged_over_directions_N_per_m": 0.0, "outer_atoms_move_out_from_slab_middle_A": {"F": 0.01}, "moment_within_spheres_of_topmost_atoms_μB": {"Pd": 1.47}, "their_moment_within_spheres_in_the_crystal_μB": {"Pd": 1.47}}, "ground_state": {"method": "r²SCAN+rVV10", "program": "dft", "energy_above_hull_meV_per_atom": 0, "magnetic_order": "antiferromagnetic"}, "run_times": {"this_property": ["The learned potential PET-OMat, first guess at the structure, which DFT may not use (30 atoms): 12 s on 4 vCPUs (AMD EPYC).", "The learned potential PET-OMat, screening and relaxations of candidate slabs, 4 runs: from 1.9 min (at most 96 atoms, 1 face) to 12 min (at most 96 atoms, 11 faces) on 16 vCPUs (AMD EPYC), summing to 23 min.", "r²SCAN+rVV10 relaxation in a fixed cell, 8 runs (spin-polarised, cell with vacuum): from 32 s (60 atoms, 8 k-points, 4 steps) to 5.8 min (150 atoms, 4 k-points, 7 steps) on 16 vCPUs (AMD EPYC), summing to 17 min.", "r²SCAN+rVV10 single point, 14 runs (spin-polarised): from 13 s (30 atoms, 35 k-points) to 3.3 min (150 atoms, 5 k-points, cell with vacuum) on 16 vCPUs (AMD EPYC), summing to 15 min.", "r²SCAN+rVV10 single point (30 atoms, 60 k-points, spin-polarised): 2.0 min on 4 vCPUs (Intel Xeon Platinum 8488C).", "r²SCAN+rVV10 single point with band energies, 5 runs (spin-polarised): from 15 s (30 atoms, 24 k-points, bands at 1 k-point) to 7.0 min (150 atoms, 5 k-points, bands at 14 k-points, cell with vacuum) on 16 vCPUs (AMD EPYC), summing to 20 min.", "HSE06 single point with band energies (30 atoms, 24 k-points, bands at 3 k-points, spin-polarised): 1.7 min on 16 vCPUs (AMD EPYC).", "HSE06 single point, 4 runs (spin-polarised, cell with vacuum): from 3.0 min (60 atoms, 6 k-points) to 8.3 min (90 atoms, 3 k-points) on 16 vCPUs (AMD EPYC), summing to 21 min.", "Together these used 26 vCPU-hours.", "These runs were for 4 cuts of its faces together."]}}